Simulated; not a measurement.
{"series": "A free film of a compound in the phase tetragonal (P4₂/nmc) with (101) faces, 5 layers of cations thick, at its crystal's own lattice, with 4 × (O replaced by NH) on each face of the cell", "what_changes": "the compound", "about": "These values are gathered from the members' own records, and the series may have further members that aren't given here. A pair of members is compared in the methods that have both. The methods disagree on it if two put it in opposite orders, each by more than any stated margin, and it's otherwise too close to tell if one is within that margin. Signs are counted likewise. A percentage is null where the mean size is within the margin. Agreement between methods doesn't show that they're right.", "quantities": [{"quantity": "the mean surface energy of its two faces, against free NH3 and H2O at 0 K, in J/m²", "methods_and_checks": ["Single points, in VASP unless another code is named, on r²SCAN+rVV10 structures that the learned potential PET-MAD searched, at 0 K with static nuclei. One-shot HSE06 is HSE06's energy and levels on r²SCAN+rVV10's orbitals, without self-consistency. It hasn't been checked against measurements. A search with twice the effort, from another seed, found a lower form, by over 0.02 J/m², in 3 of 34 films with an ending or moved ions that keep their phase. The largest gain was 0.09 J/m², or 8% of their mean surface energy. The records give the forms so found, but a film with no such start may have missed as much."], "members": [{"member": "HfO2", "note": "A film that we count as having left this phase is 0.10 J/m² lower in r²SCAN+rVV10. Any faces with which it leaves its phase are passed over, so its faces needn't be those that it has at other thicknesses. The bare film that its change counts from is only metastable, 0.09 J/m² over one that has left the phase, in r²SCAN+rVV10.", "r²SCAN+rVV10": 3.146, "r²SCAN": 2.952, "PBEsol": 2.726, "LDA": 2.971, "one-shot HSE06": 2.715}, {"member": "ZrO2", "r²SCAN+rVV10": 2.997, "r²SCAN": 2.791, "PBEsol": 2.549, "LDA": 2.835, "one-shot HSE06": 2.567}, {"member": "Hf0.5Zr0.5O2", "note": "The bare film that its change counts from is only metastable, 0.03 J/m² over one that has left the phase, in r²SCAN+rVV10.", "r²SCAN+rVV10": 3.023, "r²SCAN": 2.807, "PBEsol": 2.554, "LDA": 2.837, "one-shot HSE06": 2.559}], "agreement": {"margin": 0.02, "all methods": {"on_each_member's_sign": {"agree": 3, "disagree": 0}, "on_each_pair's_order": {"agree": 2, "disagree": 0, "too_close_to_tell": 1}}, "r²SCAN against r²SCAN+rVV10": {"on_each_member's_sign": {"agree": 3, "disagree": 0}, "on_each_pair's_order": {"agree": 2, "disagree": 0, "too_close_to_tell": 1}, "mean_difference": -0.205, "mean_absolute_difference_as_percent_of_the_mean_size": 6.7, "mean_absolute_difference_in_changes_between_members_as_percent_of_their_mean_size": 14.8}, "PBEsol against r²SCAN+rVV10": {"on_each_member's_sign": {"agree": 3, "disagree": 0}, "on_each_pair's_order": {"agree": 2, "disagree": 0, "too_close_to_tell": 1}, "mean_difference": -0.446, "mean_absolute_difference_as_percent_of_the_mean_size": 14.6, "mean_absolute_difference_in_changes_between_members_as_percent_of_their_mean_size": 32.9}, "LDA against r²SCAN+rVV10": {"on_each_member's_sign": {"agree": 3, "disagree": 0}, "on_each_pair's_order": {"agree": 2, "disagree": 0, "too_close_to_tell": 1}, "mean_difference": -0.174, "mean_absolute_difference_as_percent_of_the_mean_size": 5.7, "mean_absolute_difference_in_changes_between_members_as_percent_of_their_mean_size": 16.1}, "one-shot HSE06 against r²SCAN+rVV10": {"on_each_member's_sign": {"agree": 3, "disagree": 0}, "on_each_pair's_order": {"agree": 2, "disagree": 0, "too_close_to_tell": 1}, "mean_difference": -0.442, "mean_absolute_difference_as_percent_of_the_mean_size": 14.5, "mean_absolute_difference_in_changes_between_members_as_percent_of_their_mean_size": 22.8}}}, {"quantity": "the film's energy over the compound's usual crystal, against free NH3 and H2O at 0 K, in meV per cation", "methods_and_checks": ["Single points, in VASP unless another code is named, on r²SCAN+rVV10 structures that the learned potential PET-MAD searched, at 0 K with static nuclei. One-shot HSE06 is HSE06's energy and levels on r²SCAN+rVV10's orbitals, without self-consistency. It hasn't been checked against measurements. A search with twice the effort, from another seed, found a lower form, by over 0.02 J/m², in 3 of 34 films with an ending or moved ions that keep their phase. The largest gain was 0.09 J/m², or 8% of their mean surface energy. The records give the forms so found, but a film with no such start may have missed as much."], "members": [{"member": "HfO2", "note": "A film that we count as having left this phase is 0.10 J/m² lower in r²SCAN+rVV10. Any faces with which it leaves its phase are passed over, so its faces needn't be those that it has at other thicknesses. The bare film that its change counts from is only metastable, 0.09 J/m² over one that has left the phase, in r²SCAN+rVV10.", "r²SCAN+rVV10": 1005.5, "r²SCAN": 971.2, "PBEsol": 895.5, "LDA": 943.5, "one-shot HSE06": 913.1}, {"member": "ZrO2", "r²SCAN+rVV10": 911.5, "r²SCAN": 872.0, "PBEsol": 802.0, "LDA": 859.2, "one-shot HSE06": 825.3}, {"member": "Hf0.5Zr0.5O2", "note": "The bare film that its change counts from is only metastable, 0.03 J/m² over one that has left the phase, in r²SCAN+rVV10.", "r²SCAN+rVV10": 945.6, "r²SCAN": 904.1, "PBEsol": 825.2, "LDA": 882.8, "one-shot HSE06": 846.0}], "agreement": {"margin": 3.0, "all methods": {"on_each_member's_sign": {"agree": 3, "disagree": 0}, "on_each_pair's_order": {"agree": 3, "disagree": 0}}, "r²SCAN against r²SCAN+rVV10": {"on_each_member's_sign": {"agree": 3, "disagree": 0}, "on_each_pair's_order": {"agree": 3, "disagree": 0}, "mean_difference": -38.4, "mean_absolute_difference_as_percent_of_the_mean_size": 4.0, "mean_absolute_difference_in_changes_between_members_as_percent_of_their_mean_size": 7.7}, "PBEsol against r²SCAN+rVV10": {"on_each_member's_sign": {"agree": 3, "disagree": 0}, "on_each_pair's_order": {"agree": 3, "disagree": 0}, "mean_difference": -113.0, "mean_absolute_difference_as_percent_of_the_mean_size": 11.9, "mean_absolute_difference_in_changes_between_members_as_percent_of_their_mean_size": 11.6}, "LDA against r²SCAN+rVV10": {"on_each_member's_sign": {"agree": 3, "disagree": 0}, "on_each_pair's_order": {"agree": 3, "disagree": 0}, "mean_difference": -59.0, "mean_absolute_difference_as_percent_of_the_mean_size": 6.2, "mean_absolute_difference_in_changes_between_members_as_percent_of_their_mean_size": 11.2}, "one-shot HSE06 against r²SCAN+rVV10": {"on_each_member's_sign": {"agree": 3, "disagree": 0}, "on_each_pair's_order": {"agree": 3, "disagree": 0}, "mean_difference": -92.7, "mean_absolute_difference_as_percent_of_the_mean_size": 9.7, "mean_absolute_difference_in_changes_between_members_as_percent_of_their_mean_size": 14.3}}}, {"quantity": "the film's gap, in eV", "methods_and_checks": ["Single points, in VASP unless another code is named, on r²SCAN+rVV10 structures that the learned potential PET-MAD searched, at 0 K with static nuclei. One-shot HSE06 is HSE06's energy and levels on r²SCAN+rVV10's orbitals, without self-consistency. The crystals' ionisation energies in HSE06, one-shot or self-consistent, against 9 from photoemission on oxides and GaN: 7% off on average (our mark is 10%), and 3 are too large in size; the changes between them are 71% off (mark 50%), and 24 of 27 go the right way. This missed our marks. A search with twice the effort, from another seed, found a lower form, by over 0.02 J/m², in 3 of 34 films with an ending or moved ions that keep their phase. The largest gain was 0.09 J/m², or 8% of their mean surface energy. The records give the forms so found, but a film with no such start may have missed as much. With hydrogen on the faces, the levels depend on which of several nearly tied arrangements is lowest. In 33 of our first 94 watered films with several forms, those within 0.1 eV of each other differed by over 0.5 eV in the vacuum's step, and by up to 1.9 eV, or 30% of an ionisation energy. One-shot gaps are wider than self-consistent ones by 10% in TiO2, 32% in CeO2, and within 5% of them in our other compounds that had both."], "members": [{"member": "HfO2", "note": "A film that we count as having left this phase is 0.10 J/m² lower in r²SCAN+rVV10. Any faces with which it leaves its phase are passed over, so its faces needn't be those that it has at other thicknesses. The bare film that its change counts from is only metastable, 0.09 J/m² over one that has left the phase, in r²SCAN+rVV10.", "r²SCAN+rVV10": 3.95, "one-shot HSE06": 4.77}, {"member": "ZrO2", "r²SCAN+rVV10": 3.98, "one-shot HSE06": 5.01}, {"member": "Hf0.5Zr0.5O2", "note": "The bare film that its change counts from is only metastable, 0.03 J/m² over one that has left the phase, in r²SCAN+rVV10.", "r²SCAN+rVV10": 4.12, "one-shot HSE06": 5.16}], "agreement": {"margin": 0.05, "one-shot HSE06 against r²SCAN+rVV10": {"on_each_member's_sign": {"agree": 3, "disagree": 0}, "on_each_pair's_order": {"agree": 2, "disagree": 0, "too_close_to_tell": 1}, "mean_difference": 0.963, "mean_absolute_difference_as_percent_of_the_mean_size": 24.0, "mean_absolute_difference_in_changes_between_members_as_percent_of_their_mean_size": 129.4}}}, {"quantity": "the crystal's ionisation energy through the film's faces, as their mean, in eV", "methods_and_checks": ["Single points, in VASP unless another code is named, on r²SCAN+rVV10 structures that the learned potential PET-MAD searched, at 0 K with static nuclei. One-shot HSE06 is HSE06's energy and levels on r²SCAN+rVV10's orbitals, without self-consistency. The crystals' ionisation energies in HSE06, one-shot or self-consistent, against 9 from photoemission on oxides and GaN: 7% off on average (our mark is 10%), and 3 are too large in size; the changes between them are 71% off (mark 50%), and 24 of 27 go the right way. This missed our marks. A search with twice the effort, from another seed, found a lower form, by over 0.02 J/m², in 3 of 34 films with an ending or moved ions that keep their phase. The largest gain was 0.09 J/m², or 8% of their mean surface energy. The records give the forms so found, but a film with no such start may have missed as much. With hydrogen on the faces, the levels depend on which of several nearly tied arrangements is lowest. In 33 of our first 94 watered films with several forms, those within 0.1 eV of each other differed by over 0.5 eV in the vacuum's step, and by up to 1.9 eV, or 30% of an ionisation energy. One-shot gaps are wider than self-consistent ones by 10% in TiO2, 32% in CeO2, and within 5% of them in our other compounds that had both."], "members": [{"member": "HfO2", "note": "A film that we count as having left this phase is 0.10 J/m² lower in r²SCAN+rVV10. Any faces with which it leaves its phase are passed over, so its faces needn't be those that it has at other thicknesses. The bare film that its change counts from is only metastable, 0.09 J/m² over one that has left the phase, in r²SCAN+rVV10.", "r²SCAN+rVV10": 6.04, "one-shot HSE06": 6.75}, {"member": "ZrO2", "r²SCAN+rVV10": 5.96, "one-shot HSE06": 6.67}, {"member": "Hf0.5Zr0.5O2", "note": "The bare film that its change counts from is only metastable, 0.03 J/m² over one that has left the phase, in r²SCAN+rVV10.", "r²SCAN+rVV10": 5.93, "one-shot HSE06": 6.63}], "agreement": {"margin": 0.05, "one-shot HSE06 against r²SCAN+rVV10": {"on_each_member's_sign": {"agree": 3, "disagree": 0}, "on_each_pair's_order": {"agree": 2, "disagree": 0, "too_close_to_tell": 1}, "mean_difference": 0.707, "mean_absolute_difference_as_percent_of_the_mean_size": 11.8, "mean_absolute_difference_in_changes_between_members_as_percent_of_their_mean_size": 9.1}}}, {"quantity": "the energy of the change from the bare film, against free NH3 and H2O at 0 K, in eV for each (O replaced by NH)", "methods_and_checks": ["Single points, in VASP unless another code is named, on r²SCAN+rVV10 structures that the learned potential PET-MAD searched, at 0 K with static nuclei. One-shot HSE06 is HSE06's energy and levels on r²SCAN+rVV10's orbitals, without self-consistency. It hasn't been checked against measurements. A search with twice the effort, from another seed, found a lower form, by over 0.02 J/m², in 3 of 34 films with an ending or moved ions that keep their phase. The largest gain was 0.09 J/m², or 8% of their mean surface energy. The records give the forms so found, but a film with no such start may have missed as much."], "members": [{"member": "HfO2", "note": "A film that we count as having left this phase is 0.10 J/m² lower in r²SCAN+rVV10. Any faces with which it leaves its phase are passed over, so its faces needn't be those that it has at other thicknesses. The bare film that its change counts from is only metastable, 0.09 J/m² over one that has left the phase, in r²SCAN+rVV10.", "r²SCAN+rVV10": 1.108, "r²SCAN": 1.141, "PBEsol": 1.036, "LDA": 1.042, "one-shot HSE06": 1.055}, {"member": "ZrO2", "r²SCAN+rVV10": 1.09, "r²SCAN": 1.102, "PBEsol": 0.963, "LDA": 1.01, "one-shot HSE06": 0.999}, {"member": "Hf0.5Zr0.5O2", "note": "The bare film that its change counts from is only metastable, 0.03 J/m² over one that has left the phase, in r²SCAN+rVV10.", "r²SCAN+rVV10": 1.066, "r²SCAN": 1.077, "PBEsol": 0.94, "LDA": 0.98, "one-shot HSE06": 0.97}], "agreement": {"margin": 0.03, "all methods": {"on_each_member's_sign": {"agree": 3, "disagree": 0}, "on_each_pair's_order": {"agree": 1, "disagree": 0, "too_close_to_tell": 2}}, "r²SCAN against r²SCAN+rVV10": {"on_each_member's_sign": {"agree": 3, "disagree": 0}, "on_each_pair's_order": {"agree": 1, "disagree": 0, "too_close_to_tell": 2}, "mean_difference": 0.0187, "mean_absolute_difference_as_percent_of_the_mean_size": 1.7, "mean_absolute_difference_in_changes_between_members_as_percent_of_their_mean_size": null}, "PBEsol against r²SCAN+rVV10": {"on_each_member's_sign": {"agree": 3, "disagree": 0}, "on_each_pair's_order": {"agree": 1, "disagree": 0, "too_close_to_tell": 2}, "mean_difference": -0.108, "mean_absolute_difference_as_percent_of_the_mean_size": 10.0, "mean_absolute_difference_in_changes_between_members_as_percent_of_their_mean_size": null}, "LDA against r²SCAN+rVV10": {"on_each_member's_sign": {"agree": 3, "disagree": 0}, "on_each_pair's_order": {"agree": 1, "disagree": 0, "too_close_to_tell": 2}, "mean_difference": -0.0773, "mean_absolute_difference_as_percent_of_the_mean_size": 7.1, "mean_absolute_difference_in_changes_between_members_as_percent_of_their_mean_size": null}, "one-shot HSE06 against r²SCAN+rVV10": {"on_each_member's_sign": {"agree": 3, "disagree": 0}, "on_each_pair's_order": {"agree": 1, "disagree": 0, "too_close_to_tell": 2}, "mean_difference": -0.08, "mean_absolute_difference_as_percent_of_the_mean_size": 7.4, "mean_absolute_difference_in_changes_between_members_as_percent_of_their_mean_size": null}}}, {"quantity": "the mean surface stress, in N/m", "methods_and_checks": ["Single points, in VASP unless another code is named, on r²SCAN+rVV10 structures that the learned potential PET-MAD searched, at 0 K with static nuclei. One-shot HSE06 is HSE06's energy and levels on r²SCAN+rVV10's orbitals, without self-consistency. It hasn't been checked against measurements. A search with twice the effort, from another seed, found a lower form, by over 0.02 J/m², in 3 of 34 films with an ending or moved ions that keep their phase. The largest gain was 0.09 J/m², or 8% of their mean surface energy. The records give the forms so found, but a film with no such start may have missed as much."], "members": [{"member": "HfO2", "note": "A film that we count as having left this phase is 0.10 J/m² lower in r²SCAN+rVV10. Any faces with which it leaves its phase are passed over, so its faces needn't be those that it has at other thicknesses. The bare film that its change counts from is only metastable, 0.09 J/m² over one that has left the phase, in r²SCAN+rVV10.", "r²SCAN+rVV10": 5.45}, {"member": "ZrO2", "r²SCAN+rVV10": 1.96}, {"member": "Hf0.5Zr0.5O2", "note": "The bare film that its change counts from is only metastable, 0.03 J/m² over one that has left the phase, in r²SCAN+rVV10.", "r²SCAN+rVV10": 1.98}]}]}